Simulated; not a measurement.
{"formula": "ScTiGe", "space_group": "P-62m", "property": "orbital make-up of the electronic states", "method": {"name": "r²SCAN, with Löwdin's projections of the states", "program": "our DFT code", "known_error": "In our tests on 61 crystals, our DFT code and VASP agreed within 0.05 eV on a centre and 1 point on a share nine times in ten, but another choice of orbitals often changes a share by 10 to 60% of itself, and typically moves a centre by 0.1 eV, or by 0.3 for an early metal's d and 0.7 for a metal's p."}, "notes": ["Our DFT code projects the states on free atoms' orbitals, made orthogonal by Löwdin's method, and our own script averages over energy, so counts and shares are approximate.", "A shell's centre is the mean energy of the middle 80% of its filled states, over all its element's atoms, and its marks are the means around their 10% and 90% points. Its count includes its share of the bonds, so a formally empty shell has one too.", "Energies are from the Fermi level, and states are counted down to −17 eV. A shell may have gaps between its marks, so its centre is a mean and needn't be a level. Weight in a distant band can pull a mark far out, and the centre too.", "Densities of states are of both spins, and are converged to about 5%, except beside narrow peaks and in dips. Those at the Fermi level are averaged over about 0.1 eV, so beside a steep edge they take in its tail.", "The rest of the states lies in shells that aren't named, such as most elements' outer s, or in no orbital, as between the atoms. Most metals' empty p shells aren't projected on, so their neighbours' counts and shares take in part of that weight.", "The d shell of Sc is wide enough to take in part of the neighbours' states, so its weight in the filled states and at the Fermi level can be too high.", "The remaining notes are on the crystal's structure and ground state.", "r²SCAN can give a metal moments that are too large, or that the real one lacks, and can choose the wrong order."], "caution": "The crystal's structure or ground state is in some doubt; see the notes after the results.", "values": {"filled_shells": {"Sc 3d": {"electrons_per_atom": 1.9, "centre_eV": -1.53, "lower_mark_eV": -5.2, "upper_mark_eV": -0.3}, "Ti 3d": {"electrons_per_atom": 2.9, "centre_eV": -1.36, "lower_mark_eV": -3.9, "upper_mark_eV": -0.3}, "Ge 4s": {"electrons_per_atom": 1.4, "centre_eV": -8.83, "lower_mark_eV": -9.6, "upper_mark_eV": -7.0}, "Ge 4p": {"electrons_per_atom": 3.4, "centre_eV": -2.65, "lower_mark_eV": -4.2, "upper_mark_eV": -1.3}}, "states_at_the_fermi_level_per_eV_per_atom": 0.55, "mean_states_per_eV_per_atom_in_ranges_from_the_fermi_level": {"−1.5 to 0 eV": 0.75, "−0.3 to 0 eV": 0.68, "0 to 0.3 eV": 0.56, "0 to 1.5 eV": 0.82}, "shares_at_the_fermi_level_percent": {"Ti 3d": 50, "Sc 3d": 34, "Ge 4p": 8, "the rest": 7}, "states_at_the_fermi_level_per_eV_per_atom_of_its_element": {"Sc 3d": 0.56, "Ti 3d": 0.83, "Ge 4s": 0.008, "Ge 4p": 0.14}}, "structure": {"cell": {"a": 7.077, "c": 3.861}, "sites": [["Sc", "3f", 0.4071, 0, 0], ["Ti", "3g", 0.746, 0, 0.5], ["Ge", "1a", 0, 0, 0], ["Ge", "2d", "1/3", "2/3", 0.5]], "relaxed_in": "r²SCAN", "starting_structure": "a calculated one from the Alexandria database"}, "ground_state": {"method": "r²SCAN", "program": "our DFT code", "energy_above_hull_meV_per_atom": 84, "magnetic_order": "ferrimagnetic"}, "notes_on_the_results": {"notes": ["Within 1.5 eV of the Fermi level the density of states, per eV and atom and averaged over about 0.1 eV, is highest (1.27) at −0.85 eV. It stays above half of that from −1.03 to −0.12 eV. Within 1.5 eV of the Fermi level it is lowest (0.31) at −1.30 eV.", "The remaining notes are on the crystal's structure and ground state.", "The crystal lies 84 meV per atom above another structure of this formula, one built by analogy with a form of LuTiGe, in space group P4/nmm.", "In its magnetic order, a distortion shifts atoms by up to 0.02 Å, which is averaged out in the structure that is given."]}, "run_times": {"this_property": ["Our DFT code, r²SCAN single point with density of states (18 atoms, 180 k-points, 1,089-point k-mesh for the density of states, spin-polarised): 5.0 min on 16 vCPUs (Intel Xeon)."]}}